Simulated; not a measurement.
{"material": "amorphous Sb₅₄Se₄₆", "family": "selector and phase-change alloys", "design": {"base": "Sb", "second": "Se", "second_percent": 46, "third": null, "third_percent": 0, "fourth": null, "fourth_percent": 0}, "nominal_atomic_percent": {"Sb": 54.0, "Se": 46.0}, "method": "One cell of this glass, which learned potentials quenched from the melt and DFT then relaxed. One cell's values scatter about the glass's. The melts were cooled under a load, which was chosen to bring six trial glasses near their measured densities. So fast a quench leaves more disorder than a real glass has, and the composition may really crystallise or unmix. VASP then calculated the cells in r²SCAN+rVV10 at one k-point, without spin. A cell counts as relaxed if no force is over 0.15 eV/Å. A learned potential proposes how the ions follow a strain or a field, and directions in which it slides are pinned. That can leave one cell's modulus a fifth too high. The moduli are Voigt's averages, an upper bound. Neighbours are counted within 0.4 Å of the sum of their covalent radii but not across four-membered rings, and their means are over the atoms. The mean bond length averages each kind of bond's median. The formation energy is from the elements' crystals and molecules, whose runs had their own cutoff and k-meshes, with no correction. The electrons' responses are plain r²SCAN's. The spectrum is of independent electrons on a finer mesh, with the empty bands raised by HSE06's shift. Tauc's line is fitted where α is 100,000 to 400,000 per cm. The index is at 1550 nm, from that spectrum alone. The index leaves out the defects' absorption, below the Tauc gap or under 0.25 eV in r²SCAN. A nearly gapless cell's index can be a fifth from the others'.", "check_against_measurements": {"summary": "Against measurements on chalcogenide films and glasses, this method's mean error, and its root-mean-square error in a change, were: density 3% low and 4% (32 cases, and 1 with no value); Young's modulus 14% low and 20% (32 cases); index 7% high and 11% (18 cases); dielectric constant κ 4% high and 24% (8 cases, and 2 with no value); Tauc gap 22% low and 29% (27 cases). Over amorphous materials of all sorts, they were 1% high and 2% for 50 bond lengths, and 1% high and 13% for 53 coordination numbers. Between like materials the Tauc gap did no better than predicting no change. There were too few cases to judge dielectric constant κ. No formation energy or thermal conductivity was compared.", "properties": {"density": {"bar": "met", "least_change_taken_as_resolved": "10%"}, "Young's modulus": {"bar": "missed, with an error in a change of 20%, against a bar of 13% and 44% for predicting no change", "least_change_taken_as_resolved": "22%"}, "refractive index": {"bar": "missed, with an error in a change of 11%, against a bar of 3.5% and 22% for predicting no change", "least_change_taken_as_resolved": "13%"}, "mean bond length": {"bar": "missed, with an error in a change of 2.7% among films, against a bar of 2% and 22% for predicting no change", "least_change_taken_as_resolved": "4%"}, "mean coordination number": {"bar": "missed, with an error in a change of 13% (15% among films), against a bar of 10% and 69% for predicting no change", "least_change_taken_as_resolved": "17%"}}, "failed": {"Tauc gap, between like materials": "an error in a change of 29%, against a bar of 9% and 24% for predicting no change"}}, "atoms_in_the_cell": {"Sb": 54, "Se": 46}, "density_g_per_cm3": 5.573, "youngs_modulus_gpa": 25.638, "mean_coordination": 2.9, "mean_bond_length_angstrom": 2.745, "formation_energy_ev_per_atom": -0.095, "refractive_index": 4.604, "tauc_gap_ev": 0.623, "bulk_modulus_gpa": 22.342, "shear_modulus_gpa": 9.795, "hse06_gap_between_levels_at_gamma_ev": 0.814, "failures": ["It gave no response to a field. The electrons didn't reach self-consistency."], "structure_from_the_learned_potential": {"cubic_cell_side_angstrom": 14.358, "positions_angstrom": {"Sb": [[9.738, 10.552, 11.31], [9.521, 6.823, 0.791], [6.853, 3.707, 13.933], [3.274, 11.675, 2.019], [7.623, 11.77, 3.715], [11.521, 13.849, 8.353], [5.999, 13.317, 7.59], [9.63, 4.453, 13.44], [13.034, 1.987, 13.536], [5.664, 1.148, 9.454], [1.033, 1.622, 11.757], [2.268, 13.435, 14.355], [11.879, 5.924, 2.304], [6.626, 3.192, 7.003], [4.197, 4.095, 2.671], [0.252, 8.842, 7.012], [6.123, 0.569, 1.477], [1.92, 7.425, 3.638], [12.094, 8.446, 3.701], [3.433, 1.601, 1.208], [13.506, 2.059, 5.949], [5.705, 13.995, 4.176], [7.694, 0.639, 5.944], [12.918, 11.372, 9.037], [5.519, 11.497, 10.625], [7.025, 8.45, 9.629], [6.53, 8.932, 1.891], [10.112, 1.746, 3.432], [4.482, 13.973, 11.685], [2.49, 10.143, 5.663], [1.163, 6.35, 12.07], [6.31, 6.622, 11.814], [4.662, 5.488, 7.414], [10.889, 10.829, 0.625], [5.051, 10.088, 13.099], [0.255, 5.149, 0.819], [3.145, 13.76, 6.295], [0.471, 3.035, 9.304], [7.443, 6.953, 5.042], [1.961, 13.674, 10.265], [10.583, 5.45, 6.588], [8.017, 11.232, 7.761], [3.867, 2.574, 5.175], [7.253, 0.991, 12.994], [13.712, 10.051, 12.842], [3.262, 9.839, 9.851], [11.906, 7.413, 10.344], [0.407, 12.08, 4.956], [0.13, 13.9, 1.89], [11.966, 3.299, 9.834], [8.107, 4.112, 9.46], [3.55, 2.636, 12.857], [9.907, 0.264, 14.047], [2.513, 9.415, 0.32]], "Se": [[2.503, 4.306, 6.578], [14.233, 8.689, 10.657], [0.172, 2.568, 1.205], [12.869, 13.79, 14.249], [7.295, 6.348, 2.282], [2.206, 11.669, 7.837], [7.093, 2.955, 2.108], [13.252, 5.103, 12.584], [4.872, 6.382, 4.981], [1.796, 5.272, 9.827], [11.248, 8.684, 13.447], [10.977, 9.531, 8.895], [9.019, 6.097, 11.397], [14.124, 11.384, 2.522], [14.011, 0.104, 7.592], [11.718, 4.377, 4.382], [5.693, 4.368, 10.349], [3.022, 1.078, 8.278], [10.396, 7.948, 5.577], [2.773, 4.951, 13.79], [5.711, 11.779, 1.026], [6.169, 9.78, 4.563], [9.672, 9.611, 2.514], [9.378, 12.131, 5.736], [12.745, 6.072, 8.323], [11.186, 2.641, 7.385], [8.249, 1.544, 10.527], [12.216, 0.442, 4.344], [10.803, 2.654, 1.056], [11.895, 0.705, 10.651], [3.838, 7.943, 11.712], [1.537, 11.669, 12.279], [9.021, 12.591, 9.781], [12.884, 10.676, 6.16], [1.765, 1.165, 4.495], [1.608, 4.834, 3.228], [0.452, 8.178, 1.644], [4.174, 7.719, 1.449], [9.485, 13.859, 2.141], [12.097, 11.812, 11.651], [8.917, 11.973, 13.641], [4.912, 8.822, 8.096], [14.116, 7.033, 5.206], [7.3, 8.859, 13.405], [7.889, 6.696, 7.931], [8.14, 4.347, 5.196]]}}, "structure_relaxed_by_dft": {"cubic_cell_side_angstrom": 14.488, "positions_angstrom": {"Sb": [[9.857, 10.682, 11.338], [9.531, 6.913, 0.833], [7.041, 3.738, 13.931], [3.421, 11.739, 2.064], [7.706, 11.936, 3.664], [11.636, 14.096, 8.289], [6.166, 13.56, 7.78], [9.784, 4.595, 13.535], [13.169, 1.897, 13.578], [5.656, 1.322, 9.63], [1.081, 1.651, 11.838], [2.35, 13.457, 0.065], [11.907, 6.11, 2.328], [6.696, 3.208, 7.049], [4.148, 4.061, 2.782], [0.268, 8.743, 7.083], [6.28, 0.731, 1.459], [1.834, 7.36, 3.583], [12.038, 8.601, 3.821], [3.53, 1.643, 1.158], [13.839, 2.025, 5.769], [5.801, 14.247, 4.131], [7.81, 0.685, 5.955], [13.072, 11.632, 9.124], [5.519, 11.358, 10.748], [6.967, 8.777, 9.855], [6.569, 8.964, 2.05], [10.27, 1.818, 3.352], [4.502, 14.344, 11.867], [2.56, 9.969, 5.714], [1.193, 6.418, 12.167], [6.451, 6.819, 11.979], [4.617, 5.396, 7.535], [10.936, 11.01, 0.709], [5.234, 10.29, 13.382], [0.193, 5.067, 0.734], [3.465, 13.614, 6.519], [0.523, 3.088, 9.392], [7.456, 7.021, 5.394], [1.99, 13.765, 10.431], [10.575, 5.411, 6.603], [8.05, 11.266, 7.721], [3.703, 2.463, 5.236], [7.403, 0.974, 13.046], [13.712, 10.291, 12.95], [3.244, 9.695, 10.153], [11.954, 7.635, 10.37], [0.557, 12.007, 5.002], [0.16, 13.927, 1.938], [12.088, 3.407, 9.852], [8.194, 4.226, 9.488], [3.673, 2.608, 12.899], [10.055, 0.231, 14.096], [2.669, 9.398, 0.353]], "Se": [[2.437, 4.267, 6.636], [14.244, 8.95, 10.774], [0.239, 2.47, 1.058], [13.068, 13.853, 14.372], [7.448, 6.507, 2.476], [2.422, 11.577, 7.836], [7.279, 3.099, 1.99], [13.454, 5.019, 12.718], [4.885, 6.446, 5.165], [1.832, 5.277, 9.918], [11.409, 8.87, 13.722], [11.073, 9.785, 8.921], [9.104, 6.226, 11.505], [14.103, 11.451, 2.636], [14.115, 0.111, 7.57], [11.717, 4.472, 4.325], [5.824, 4.462, 10.49], [2.924, 0.917, 8.276], [10.433, 8.031, 5.728], [2.578, 5.182, 14.042], [5.775, 12.047, 0.92], [6.198, 9.985, 4.585], [9.691, 9.746, 2.601], [9.39, 12.315, 5.733], [12.756, 6.145, 8.436], [11.331, 2.754, 7.425], [8.213, 1.48, 10.542], [12.363, 0.481, 4.259], [10.977, 2.675, 0.976], [11.872, 0.795, 10.612], [3.785, 7.928, 12.049], [1.709, 11.751, 12.484], [8.927, 12.619, 9.805], [13.144, 10.712, 6.316], [1.582, 1.206, 4.344], [1.594, 4.747, 3.236], [0.488, 8.169, 1.55], [4.276, 7.687, 1.536], [9.596, 14.031, 2.098], [12.144, 12.07, 11.693], [8.999, 12.103, 13.735], [4.841, 8.626, 8.323], [14.179, 7.043, 5.201], [7.444, 8.969, 13.588], [7.942, 6.666, 8.088], [8.128, 4.417, 5.187]]}}, "run_times": ["melt and quench on a learned NEP in LAMMPS, and an anneal on PET-MAD-S 1.6, 6 runs (100 atoms): 1,095 to 1,286 s each on 4 vCPUs (AMD EPYC).", "r²SCAN+rVV10 relaxation in VASP, 6 runs (100 atoms): 330 to 2,841 s each on 16 vCPUs (AMD EPYC, Intel Xeon).", "r²SCAN response to a field in VASP, with no result, 2 runs: 4,171 to 6,886 s each on 16 vCPUs (AMD EPYC, Intel Xeon).", "r²SCAN+rVV10 elastic constants in VASP, 6 runs (100 atoms): 810 to 1,522 s each on 16 vCPUs (AMD EPYC, Intel Xeon).", "HSE06 levels in VASP, 4 runs (100 atoms): 167 to 272 s each on 16 vCPUs (AMD EPYC, Intel Xeon).", "r²SCAN optical spectrum in VASP, 4 runs (100 atoms): 424 to 766 s each on 16 vCPUs (AMD EPYC, Intel Xeon).", "r²SCAN response to a field in VASP, 2 runs (100 atoms): 2,387 to 7,623 s each on 16 vCPUs (AMD EPYC, Intel Xeon).", "r²SCAN+rVV10 force constants in VASP, 2 runs (100 atoms): 392 to 606 s each on 16 vCPUs (AMD EPYC)."]}